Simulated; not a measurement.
{"formula": "IrB", "space_group": "P-6m2", "property": "optical response and colour of a metal", "method": {"name": "r²SCAN", "program": "dft", "known_error": "In our tests on 21 metals, its reflectance near 633 nm missed the measured one by 4 percentage points in the median, but by 19 to 28 in copper, TiN and AuAl₂, and in an earlier test by 38 in VN."}, "notes": ["The spectrum is that of independent particles, without local fields or spin–orbit coupling. The free electrons' damping isn't calculated, but taken as 0.1 eV. The transitions between bands are smeared by 0.1 eV, and their lifetimes, which would smooth peaks and dips, are left out.", "The lowest plasmon is taken as the first energy at which ε₁ rises through zero with an ε₂ under 2, or under 5 if that zero is sharp. The strongest peak of energy loss can lie far higher. Over 8 eV ε₁ often grazes zero, so the plasmon can be many eV wide, and another zero could have counted. Its energy hasn't been tested against measurement."], "structure": {"cell": {"a": 3.034, "c": 2.699}, "sites": [["Ir", "1a", 0, 0, 0], ["B", "1d", "1/3", "2/3", 0.5]], "relaxed_in": "r²SCAN", "starting_structure": "a calculated one from the Materials Project"}, "values": {"unscreened_plasma_energy_of_free_electrons_eV": 5.21, "least_unscreened_plasma_energy_over_polarisations_eV": 4.01, "polarisation_of_plasmon_and_onset": "across c", "lowest_plasmon_eV": 13.03, "interband_onset_eV": null, "reflectance_percent": {"450 nm": 50, "550 nm": 53, "633 nm": 53, "650 nm": 52}, "permittivity_at_633_nm": {"ε1": 2.0, "ε2": 20}, "interband_ε2": {"0.5 eV": 57, "0.75 eV": 42, "1 eV": 29, "1.25 eV": 22, "1.5 eV": 19, "2 eV": 20, "3 eV": 14, "5 eV": 12}, "colour_CIELAB": {"L*": 77, "a*": 2, "b*": 4, "C*": 4}, "sunlight_absorbed_by_an_opaque_piece_percent": 44, "daylight_through_a_10_nm_film_percent": 26, "width_of_hyperbolic_range_eV": 0.0, "absorption_of_a_small_sphere_in_water_um2_per_um3": {"400 to 700 nm": 12, "700 to 1350 nm": 5.0}, "mean_interband_ε2_from_800_to_2500_nm": 32}, "ground_state": {"method": "r²SCAN", "program": "dft", "energy_above_hull_meV_per_atom": 46, "magnetic_order": "none"}, "notes_on_the_results": {"notes": ["A reflectance is a flat surface's at normal incidence, and the colour is that of its mirror reflection in daylight. They and ε are means over polarisations. The film is free-standing, and the sunlight is AM1.5G. The sphere is far smaller than the wavelength, and a value for a range is a mean over photon energy.", "The crystal is so anisotropic that the film is calculated from the whole tensor of ε, and not from its mean. The film's value is the daylight that passes through flat grains which are much wider than the wavelength, averaged over all their orientations, for unpolarised light that falls face on. A single crystal 10 nm thick would pass 21 to 32%, depending on its orientation. A film whose grains are far smaller than its thickness would pass 26%, by Bruggeman's effective medium. We haven't tested either model of the grains against a measured film, and grains of a size between them can give a value outside both.", "The free electrons' plasma energy is 5.21 eV (5.7 across c and 4.0 along c). The plasmon is given for light polarised across c, where the crystal conducts best. That polarisation's ε₁ first rises through zero at 3.98 eV, but with an ε₂ of 7.8 that is too damped to count as a plasmon. The lowest zero that is sharp, or has little loss, is the plasmon at 13.03 eV.", "Up to 8 eV, the mean ε₂ of the transitions between bands has local peaks of 57 at 0.6 eV and 13 at 5.6 eV. For light polarised across c, the ε₂ of the transitions between bands is already over 1 at 0.3 eV, the lowest energy that is looked at, so no onset is given. A clear window, in which it stays under 1 just above the plasmon, is looked for only where the plasmon lies under 5 eV.", "At 633 nm, by axis, ε is −4.0 + 27i across c and 14 + 6.4i along c. Depending on the polarisation, it reflects 61% across c and 36% along c, a contrast of 25 points.", "The absorption of a small sphere of it in water has no strong, clear peak between 0.5 and 5 eV, but rises to 44 μm² per μm³ by 5 eV. The sphere's plasmon needs ε₁ near −3.5 and a small ε₂.", "From 0.98 eV to 3.97 eV, ε₁ is negative for one polarisation and positive for another, and that is the widest of several such stretches. But to count as hyperbolic it has to be larger in size than ε₂ in both, and no such range is 0.05 eV wide. Within that stretch it comes nearest at 1.11 eV, where ε is −20 + 38i across c and 3.5 + 6.5i along c.", "The remaining notes are on the crystal's structure and ground state.", "The crystal lies 46 meV per atom above another structure of this formula, one built by analogy with a form of CoB, in space group Cmcm."]}, "run_times": {"this_property": ["r²SCAN single point with independent-particle optics (2 atoms, 3,136 k-points, 25 bands, k·p interpolation between the k-points): 22 s on 4 vCPUs (AMD EPYC)."]}}